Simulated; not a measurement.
{"formula": "NaPbPdO4", "space_group": "C2/c", "property": "effective masses", "method": {"name": "r²SCAN without spin–orbit coupling or phonons, as the bare bands' conductivity masses, averaged over each edge's carriers at 300 K", "program": "The DFT code and BoltzTraP2 26.3.1", "known_error": "We have no test on magnets or on bands as narrow as its holes', whose masses depend strongly on the functional, and whose real carriers often hop as small polarons."}, "notes": ["A carrier's mass is the harmonic mean over directions.", "The distance to the next band is the least at one k-point, among the states within 0.1 eV of the edge.", "Spin–orbit coupling on its heavy atoms can change the masses markedly.", "The moments are held in their order, which a real crystal may have lost at 300 K. Another order, even of nearly the same energy, can halve or double a heavy mass.", "The remaining notes are on the crystal's structure and ground state.", "r²SCAN can choose the wrong magnetic order, or give one to a crystal that really has none."], "caution": "Some of these results are doubtful; see the notes after them.", "values": {"electron_mass_mₑ": 0.86, "electron_masses_by_direction_mₑ": {"at 5° from the normal to the ab plane": 0.73, "along b": 0.81, "at 5° from a": 1.1}, "electron_density_of_states_mass_mₑ": 0.83, "effective_density_of_conduction_states_at_300_K_per_cm3": 1.9e+19, "distance_to_the_next_conduction_band_of_its_spin_eV": 0.23, "hole_mass_mₑ": 4.0, "hole_masses_by_direction_mₑ": {"at 19° from the normal to the ab plane": 2.2, "along b": 4.3, "at 19° from a": 14}, "hole_density_of_states_mass_mₑ": 5.0, "effective_density_of_valence_states_at_300_K_per_cm3": 2.8e+20, "distance_to_the_next_valence_band_of_its_spin_eV": 0.09}, "structure": {"cell": {"a": 9.195, "b": 8.87, "c": 6.646, "beta": 133.14}, "sites": [["Na", "4e", 0, 0.3682, 0.25], ["Pb", "4c", 0.25, 0.25, 0], ["Pd", "4a", 0, 0, 0], ["O", "8f", 0.011, 0.2284, 0.5397], ["O", "8f", 0.2113, 0.0086, 0.9824]], "relaxed_in": "r²SCAN", "starting_structure": "a calculated one from the Alexandria database"}, "ground_state": {"method": "r²SCAN", "program": "dft", "energy_above_hull_meV_per_atom": 54, "magnetic_order": "antiferromagnetic"}, "notes_on_the_results": {"notes": ["The gap of these bands, 0.52 eV, is well under HSE06's, 1.68, but HSE06 can overstate the gaps of such compounds, so either may be the nearer.", "The real crystal may be a metal, without these band edges.", "The magnetic cell is twice as large as the crystal's primitive cell. That folds the bands, so the next band can be the same one, brought from another wavevector.", "The remaining notes are on the crystal's structure and ground state.", "The crystal's relaxation began in space group Imma with 14 atoms in the primitive cell, and didn't keep that symmetry.", "Without a U, the gap in r²SCAN of a compound with moments on an open d shell can be several times too narrow."]}, "run_times": {"this_property": ["r²SCAN single point with band energies, 5 runs (28 atoms, 256 k-points, spin-polarised): from 81 s (bands at 44 k-points) to 7.3 min (bands at 320 k-points) on 16 vCPUs (Intel Xeon), summing to 25 min.", "BoltzTraP2, band interpolation and Boltzmann transport (28 atoms, 8 bands, 541 irreducible k-points): 7 s on 4 vCPUs (AMD EPYC).", "Together these used 6.7 vCPU-hours."]}}